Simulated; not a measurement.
{"formula": "PbZrO3", "space_group": "Amm2", "property": "Bader charges", "method": {"name": "r²SCAN, with Bader's analysis of the density", "program": "our DFT code", "known_error": "In our tests on over 100 crystals, our DFT code's and VASP's mean charges of an element differed by 0.01 e in the median, and by about 0.3 e at most, in perchlorates, where our DFT code's match a calculation with all the electrons."}, "notes": ["A Bader charge is not an oxidation state: in a salt it's usually smaller, and in an alloy it also counts how the atoms share the space.", "Our own script averages the atoms' charges, and gives any maximum of the density on a bond between two like atoms of a non-metal or metalloid to those atoms.", "The values leave out spin–orbit coupling.", "The remaining notes are on the crystal's structure and ground state.", "A real form can lie above another if it is made at high pressure or temperature. DFT can also misrank two forms, as r²SCAN puts rutile above anatase, and hcp Co above bcc.", "The gap in r²SCAN is typically 20 to 30% too narrow, by our tests.", "With spin–orbit coupling a gap in r²SCAN is usually too narrow, so it needn't be nearer the real one than the gap without."], "caution": "The crystal's structure or ground state is in some doubt; see the notes after the results.", "structure": {"cell": {"a": 4.134, "b": 5.894, "c": 6.024}, "sites": [["Pb", "2a", 0, 0, 0], ["Zr", "2b", 0.5, 0, 0.4408], ["O", "2a", 0, 0, 0.3889], ["O", "4e", 0.5, 0.2342, 0.1517]], "relaxed_in": "r²SCAN", "starting_structure": "a calculated one from the Materials Project"}, "values": {"mean_charges_e": {"Pb": 1.38, "Zr": 2.66, "O": -1.35}, "mean_basin_volumes_Å3": {"Pb": 21.7, "Zr": 10.1, "O": 13.9}}, "ground_state": {"method": "r²SCAN", "program": "our DFT code", "energy_above_hull_meV_per_atom": 41, "magnetic_order": "none"}, "notes_on_the_results": {"notes": ["The remaining notes are on the crystal's structure and ground state.", "Another structure of this formula, a measured one (COD 2003071) in space group Pbam, lies 7 meV per atom below the crystal."]}, "run_times": {"this_property": ["Our DFT code, r²SCAN single point with Bader charges (5 atoms, 490 k-points): 5 s on 4 vCPUs (AMD EPYC)."]}}